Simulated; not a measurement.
{"formula": "MnCr2Se4", "space_group": "C2/m", "property": "surface energy and band edges", "of": {"face": "(2 0 -1)", "terminations": ["Se, with Cr at 0.30 Å, Se at 0.57 Å and Mn at 1.70 Å beneath it as cut", "Se, with Cr at 0.33 Å beneath it as cut"]}, "method": {"name": "r²SCAN on a slab, with HSE06 for the band edges that are marked so", "program": "dft", "known_error": "Magnets with a gap are untested, and on ten faces of other crystals ionisation energies were on average 0.8 eV too low in r²SCAN and 0.4 eV off in HSE06, and up to 1.7 and 1.1 too low."}, "notes": ["Those differ slightly, which adds to the error of any difference between the runs, and can by itself fail a check.", "The slab was started in the crystal's magnetic order, and no other was tried at the face.", "The moments are sizes, for each element's outermost atoms, however deep those lie. Each is within a sphere whose radius is about 0.4 of its atom's shortest bond, so a change in that bond at the face changes the value by that alone.", "The cut breaks 7.9 Cr–Se (2.56 to 2.59 Å) bonds per nm², for the two new faces together.", "The slab's two sides differ, so its energy and stress are their means, and any pair of numbers is in the order of the terminations.", "The slab's atoms weren't shaken in DFT, so any distortion that orders the orbitals at the face may have been missed. In our tests with a U on six faces whose ions have a choice of orbitals, shaking lowered two surface energies, by 12 and 23%.", "The slab is bare and stoichiometric. A learned potential (PET-OMat) chose its cut and starting positions, from which r²SCAN relaxed it, with its middle held. A reconstruction may have been missed.", "The remaining notes are on the crystal's structure and ground state.", "A real form can lie above another if it is made at high pressure or temperature. DFT can also misrank two forms, as r²SCAN puts rutile above anatase, and hcp Co above bcc.", "r²SCAN can choose the wrong magnetic order, or give one to a crystal that really has none."], "caution": "The crystal's structure or ground state is in some doubt; see the notes after the results.", "values": {"mean_surface_energy_J_per_m2": 0.41, "ionisation_energy_eV": [5.47, 5.41], "electron_affinity_eV": [4.69, 4.62], "ionisation_energy_hse06_eV": [5.76, 5.71], "electron_affinity_hse06_eV": [4.51, 4.46], "mean_tensile_surface_stress_averaged_over_directions_N_per_m": 0.7, "outer_atoms_move_out_from_slab_middle_A": [{"Se": -0.01}, {"Se": 0.03}], "moment_within_spheres_of_topmost_atoms_μB": [{"Cr": 2.98, "Mn": 4.3}, {"Cr": 2.89, "Mn": 4.32}], "their_moment_within_spheres_in_the_crystal_μB": [{"Cr": 2.9, "Mn": 4.3}, {"Cr": 2.94, "Mn": 4.3}]}, "structure": {"cell": {"a": 13.728, "b": 3.69, "c": 6.399, "beta": 117.77}, "sites": [["Mn", "2a", 0, 0, 0], ["Cr", "4i", 0.2565, 0, 0.2681], ["Se", "4i", 0.132, 0, 0.461], ["Se", "4i", 0.3635, 0, 0.0272]], "relaxed_in": "r²SCAN", "starting_structure": "a calculated one from the Materials Project", "slab": {"atoms": 42, "thickness_A": 17.0, "surface_cell": {"a": 3.69, "b": 13.73, "gamma": 90.0}}}, "ground_state": {"method": "r²SCAN", "program": "dft", "energy_above_hull_meV_per_atom": 27, "magnetic_order": "antiferromagnetic"}, "notes_on_the_results": {"notes": ["The remaining notes are on the crystal's structure and ground state.", "The crystal lies 27 meV per atom above another structure of this formula, one built by analogy with a form of MnCr₂S₄, in space group Fd-3m.", "A non-collinear magnetic order, of which none was calculated, is likely to be lower.", "In its magnetic order, a distortion shifts atoms by up to 0.03 Å, which is averaged out in the structure that is given.", "Without a U, the gap in r²SCAN of a compound with moments on an open d shell can be several times too narrow."]}, "run_times": {"this_property": ["The learned potential PET-OMat, first guess at the structure, which DFT may not use (14 atoms): 9 s on 4 vCPUs (Intel Xeon).", "The learned potential PET-OMat, screening and relaxations of candidate slabs, 3 runs (at most 96 atoms): from 29 s (1 face) to 2.4 min (16 faces) on 16 vCPUs (Intel Xeon), summing to 4.2 min.", "r²SCAN single point, 17 runs (spin-polarised): from 24 s (28 atoms, 10 k-points, cell with vacuum) to 4.2 min (56 atoms, 64 k-points, cell with vacuum) on 16 vCPUs (AMD EPYC), summing to 27 min.", "r²SCAN relaxation in a fixed cell, 6 runs (spin-polarised, cell with vacuum): from 47 s (28 atoms, 12 k-points, 4 steps) to 5.0 min (70 atoms, 8 k-points, 5 steps) on 16 vCPUs (AMD EPYC), summing to 12 min.", "r²SCAN single point with band energies, 4 runs (spin-polarised): from 14 s (14 atoms, 72 k-points, bands at 1 k-point) to 5.9 min (70 atoms, 15 k-points, bands at 17 k-points, cell with vacuum) on 16 vCPUs (AMD EPYC), summing to 14 min.", "r²SCAN single point with band energies (14 atoms, 30 k-points, bands at 1 k-point, spin-polarised): 23 s on 4 vCPUs (AMD EPYC).", "HSE06 single point with band energies (14 atoms, 30 k-points, bands at 7 k-points, spin-polarised): 2.2 min on 16 vCPUs (AMD EPYC).", "PBEsol+U single point, 6 runs (14 atoms, 8 k-points, spin-polarised): 9 to 12 s each on 4 vCPUs (AMD EPYC), summing to 63 s.", "PBEsol+U search for the lowest filling of the orbitals (14 atoms, 8 k-points, spin-polarised, light settings): 78 s on 4 vCPUs (AMD EPYC).", "HSE06 single point with band energies (14 atoms, 30 k-points, bands at 7 k-points, spin-polarised): 8.9 min on 16 vCPUs (AMD EPYC).", "HSE06 single point, 2 runs (28 atoms, spin-polarised, cell with vacuum): 68 min (9 k-points) and 69 min (10 k-points) on 16 vCPUs (AMD EPYC).", "HSE06 single point (42 atoms, 6 k-points, spin-polarised, cell with vacuum): 73 min on 32 vCPUs (AMD EPYC).", "Together these used 94 vCPU-hours.", "These runs were for 3 cuts of its faces together."]}}